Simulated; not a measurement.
{"formula": "Cu2AuGe4", "space_group": "C2/m", "property": "plasma frequency and Fermi velocity", "method": {"name": "r²SCAN", "program": "The DFT code and BoltzTraP2 26.3.1", "known_error": "In our tests on 28 metals, its plasma frequencies missed the measured ones by 13% in the median and were mostly too high, most of all in the magnets Fe and FeSn, at 1.7 and 2.6 times the measured."}, "notes": ["BoltzTraP2 interpolated the bands from 1248 irreducible k-points. The sums over the Fermi surface are at 300 K, without spin–orbit coupling. The plasma frequency is Drude's, unscreened. All electrons are taken to have one mean free path λ, which isn't calculated. Correlations that make electrons heavier are left out."], "structure": {"cell": {"a": 6.942, "b": 4.016, "c": 8.873, "beta": 104.65}, "sites": [["Cu", "4i", 0.1003, 0, 0.3037], ["Au", "2a", 0, 0, 0], ["Ge", "4i", 0.1998, 0, 0.5947], ["Ge", "4i", 0.3886, 0, 0.1656]], "relaxed_in": "r²SCAN", "starting_structure": "a calculated one from the Alexandria database"}, "values": {"plasma_frequency_eV": 7.46, "rms_fermi_velocity_1e5_m_per_s": 10.0, "resistivity_times_mean_free_path_1e-16_ohm_m2": 9.51, "lowest_plasma_frequency_eV": 7.0, "highest_plasma_frequency_eV": 7.7, "resistivity_times_mean_free_path_along_best_axis_1e-16_ohm_m2": 9.0, "resistivity_times_mean_free_path_along_worst_axis_1e-16_ohm_m2": 10.6}, "ground_state": {"method": "r²SCAN", "program": "dft", "energy_above_hull_meV_per_atom": 158, "magnetic_order": "none"}, "notes_on_the_results": {"notes": ["The plasma frequency is 7.70 eV along b, 7.64 at 3° from a and 7.00 at 3° from the normal to the ab plane, with a root mean square of 7.46. On their own k-mesh, these sums have 0.36 states per eV and atom at the Fermi level.", "The resistivity times λ is 9.00 × 10⁻¹⁶ Ω m² along b, 9.11 along a and 10.6 normal to the ab plane, with a harmonic mean of 9.51.", "The remaining notes are on the crystal's structure and ground state.", "The crystal's structure is within 0.1 Å of space group R-3m."]}, "run_times": {"this_property": ["r²SCAN single point with band energies, 5 runs (7 atoms, 400 k-points): from 9 s (bands at 199 k-points) to 19 s (bands at 1,248 k-points) on 16 vCPUs, summing to 59 s.", "BoltzTraP2, band interpolation and Boltzmann transport, 3 runs (7 atoms, 6 bands): from 11 s (199 irreducible k-points) to 19 s (1,248 irreducible k-points) on 4 vCPUs (AMD EPYC), summing to 41 s.", "Together these used 18 vCPU-minutes."]}}